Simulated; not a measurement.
{"formula": "Zr6Ru7Ga16", "space_group": "Fm-3m", "property": "pair of antisites", "of": {"defect": "Ga and Zr on each other's sites", "ends_as": "another defect, in which an exchanged atom lies far from the site that it was given", "charge": 0}, "method": {"name": "r²SCAN supercell, relaxed in a fixed cell", "program": "dft", "known_error": "It wasn't checked against measurement; in our tests larger cells changed it by up to 0.52 eV, and may change it by more where the two atoms aren't neighbours or leave their sites."}, "notes": ["Two nearby atoms of unlike elements, from among Ga, Ru and Zr, were exchanged in a supercell of 58 atoms that repeats every 8.7 Å, and all atoms were relaxed in the fixed cell.", "An element's sites are numbered in the order in which the structure lists them."], "values": {"energy_to_exchange_two_nearby_atoms_eV": -1.34}, "structure": {"cell": {"a": 12.322}, "sites": [["Zr", "24e", 0.2833, 0, 0], ["Ru", "4a", 0, 0, 0], ["Ru", "24d", 0, 0.25, 0.25], ["Ga", "32f", 0.1238, 0.1238, 0.1238], ["Ga", "32f", 0.3445, 0.3445, 0.3445]], "relaxed_in": "r²SCAN", "starting_structure": "a calculated one from the Materials Project"}, "ground_state": {"method": "r²SCAN", "program": "dft", "energy_above_hull_meV_per_atom": 64, "magnetic_order": "none"}, "notes_on_the_results": {"notes": ["The cheapest pair is Ga1–Zr (2.92 Å), whose exchange takes −1.34 eV. Since that is below zero, the crystal is lower with some atoms exchanged than in this order.", "The exchanged Ga ends 2.5 Å from the site that it was given, so the energy is that of what the swap turns into, and not of a plain pair of antisites. The distances that shorten by 0.4 Å or more, to under 3.6 Å, are 4 Ga–Zr from 3.78 to 2.79 Å, 1 Zr–Zr from 3.78 to 3.36 Å, 1 Ga–Zr from 5.34 to 2.91 Å, 2 Ga–Ga from 3.83 to 3.27 Å, 2 Ga–Ga from 3.83 to 3.37 Å and 4 Ga–Ga from 5.33 to 3.46 Å. One Ga atom moves by 2.5 Å.", "The swap is set against the supercell relaxed without it, which lies 0.04 eV under the undistorted crystal. A learned potential (PET-OMat) gave DFT its first guess, and found no other low minimum by pushing the atoms around this pair, leaving aside any in which it goes back. Further pairs were relaxed only with that potential, which puts Ga2–Zr (2.81 Å), Ga1–Ru1 (2.64 Å), Ga1–Ru2 (2.68 Å) and 4 more higher, though it can misrank them."]}, "run_times": {"this_property": ["The learned potential PET-OMat, relaxations of a supercell with an antisite pair (58 atoms, 8 defect positions): 57 s on 16 vCPUs (AMD EPYC).", "r²SCAN relaxation in a fixed cell, 2 runs (58 atoms, 25 k-points, 6 steps): 2.2 to 3.2 min each on 16 vCPUs.", "r²SCAN single point, 5 runs: from 44 s (29 atoms, 400 k-points) to 7.6 min (58 atoms, 200 k-points) on 16 vCPUs (Intel Xeon), summing to 23 min.", "r²SCAN single point (29 atoms, 50 k-points): 28 s on 4 vCPUs (Intel Xeon).", "Together these used 7.9 vCPU-hours.", "Its runs, timed or not, include those on the perfect crystal."]}}